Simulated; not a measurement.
{"material": "amorphous Si₁O₀.₄₄N₁.₀₄ on Ge", "family": "amorphous insulators on silicon, germanium and other cubic channels", "design": {"channel": "Ge", "host": "Si", "guest": "Si", "share": 0.4, "nitrogen": 0.7}, "what": "one periodic stack of amorphous Si₁O₀.₄₄N₁.₀₄ and Ge(001), with two interfaces", "formula": "Ge88N76O32Si65", "method": "A stack is periodic, with two abrupt interfaces on Ge(001), and has no native oxide, interlayer, hydrogen or fixed charge. The insulator has just enough extra anions to take the electrons of the faces' cut bonds. The insulator was melted and quenched between the faces by the learned potential PET-MAD, with every mass set to 25 u, under restraints that keep the channel whole, its back bonds free of anions, the anions apart and the film unpolarised. Then r²SCAN relaxed it for up to about eight steps at one k-point, with the channel's inner planes held, and lined up the two sides by the potentials at their atoms. The insulator's edges are medians over 5 cells of the glass alone, which PET-MAD quenched and r²SCAN relaxed. They are from PBE0 with 1/ε∞ of exact exchange, in one snapshot of PET-MAD's zero-point and 300 K vibrations. The channel's edges are HSE06's at r²SCAN's lattice, with the valence edge raised as spin–orbit coupling raises r²SCAN's. The code is our DFT code, but for the channel's lattice and spin–orbit shift and the glass's ε∞, which are VASP's.", "check_against_measurements": {"summary": "This method failed its check, against internal photoemission from one group on 12 channels and photoemission from seven groups on silicon. Between channels, a change in the insulator's conduction edge over the channel's valence edge was 0.68 eV off (root mean square), where 0.5 was allowed and predicting no change gives 0.70. A change of insulator was 0.69 eV off for electrons, against 0.64, and 0.87 for holes, against 0.92. Without silica, both were about twice as far off as predicting no change. Against internal photoemission, the conduction edges of insulators other than silica lay 0.5 eV too low on silicon, on average, and 0.5 eV too high on germanium. Barriers for holes were 0.7 eV too high on average, and Al₂O₃'s and HfO₂'s on silicon 0.9 to 2.3 eV too high. Nine of the alloy channels weren't compared, SiGe among them. The channel's gap, which the barrier for electrons subtracts, is unchecked, as are the density, the permittivity and the bonds.", "properties": {}}, "caveats": ["The potential feels no long-range field, and it sets where the ions near the interface end up, and so the interface's dipole. Melting eight pairs again in r²SCAN moved their mean barriers by up to 0.7 eV, and the standard errors leave that out.", "A stack has a gap if r²SCAN gives it over 0.3 eV at its one k-point. The others are averaged in, and the mean is unsound if they are the majority.", "By our own rule, a cell is partly crystallised if its cations' strongest Bragg peak is over half a perfect crystal's. Glassy ones have 0.15 to 0.4 of it, and some lie between.", "The hybrid's gaps of these glasses can miss those of real films by about 2 eV either way. Silica's is 9.9 eV against a measured 8.9 (Afanas'ev and Stesmans, 2000)."], "this_stack": {"electron_barrier_ev": null, "hole_barrier_ev": null, "r2scan_gap_at_one_k_point_ev": 0.041}, "mean_of_all_stacks": {"electron_barrier_ev": null, "hole_barrier_ev": null, "percent_with_a_gap": 10.0}, "partly_crystallised": false, "strongest_bragg_peak_of_the_cations": 0.131, "mean_atom_of_the_channel_faces": {"bonds_to_insulator_anions": 1.562, "bonds_to_insulator_cations": 0.062, "bonds_along_the_face": 0.125, "share_with_under_four_bonds": 0.438}, "largest_force_left_ev_angstrom": 0.118, "quench_ps": 13.8, "structure_from_learned_potential": {"lattice_angstrom": [[11.361, 0.0, 0.0], [0.0, 11.361, 0.0], [0.0, 0.0, 34.204]], "sites_fractional": [["Ge", 0.0288, 0.0174, 0.4208], ["Ge", 0.2065, 0.1811, 0.4134], ["Ge", 0.9858, 0.489, 0.4208], ["Ge", 0.2937, 0.8208, 0.4273], ["Ge", 0.5029, 0.0106, 0.4118], ["Ge", 0.7032, 0.2059, 0.409], ["Ge", 0.478, 0.4855, 0.411], ["Ge", 0.6882, 0.6914, 0.4405], ["Ge", 0.1243, 0.3648, 0.3798], ["Ge", 0.3677, 0.1203, 0.3685], ["Ge", 0.1324, 0.8755, 0.3762], ["Ge", 0.3623, 0.64, 0.3768], ["Ge", 0.6177, 0.3714, 0.3713], ["Ge", 0.8784, 0.1129, 0.3765], ["Ge", 0.6242, 0.8541, 0.3796], ["Ge", 0.8541, 0.6267, 0.3829], ["Ge", 0.997, 0.2494, 0.3344], ["Ge", 0.2452, 0.9934, 0.3298], ["Ge", 0.995, 0.7437, 0.3374], ["Ge", 0.2449, 0.4994, 0.3354], ["Ge", 0.4949, 0.2474, 0.3302], ["Ge", 0.7439, 0.9884, 0.3353], ["Ge", 0.4977, 0.7476, 0.3331], ["Ge", 0.7521, 0.5003, 0.3339], ["Ge", 0.125, 0.125, 0.2906], ["Ge", 0.375, 0.375, 0.2906], ["Ge", 0.125, 0.625, 0.2906], ["Ge", 0.375, 0.875, 0.2906], ["Ge", 0.625, 0.125, 0.2906], ["Ge", 0.875, 0.375, 0.2906], ["Ge", 0.625, 0.625, 0.2906], ["Ge", 0.875, 0.875, 0.2906], ["Ge", 0.0, 0.0, 0.2491], ["Ge", 0.25, 0.25, 0.2491], ["Ge", 0.0, 0.5, 0.2491], ["Ge", 0.25, 0.75, 0.2491], ["Ge", 0.5, 0.0, 0.2491], ["Ge", 0.75, 0.25, 0.2491], ["Ge", 0.5, 0.5, 0.2491], ["Ge", 0.75, 0.75, 0.2491], ["Ge", 0.125, 0.375, 0.2076], ["Ge", 0.375, 0.125, 0.2076], ["Ge", 0.125, 0.875, 0.2076], ["Ge", 0.375, 0.625, 0.2076], ["Ge", 0.625, 0.375, 0.2076], ["Ge", 0.875, 0.125, 0.2076], ["Ge", 0.625, 0.875, 0.2076], ["Ge", 0.875, 0.625, 0.2076], ["Ge", 0.0, 0.25, 0.1661], ["Ge", 0.25, 0.0, 0.1661], ["Ge", 0.0, 0.75, 0.1661], ["Ge", 0.25, 0.5, 0.1661], ["Ge", 0.5, 0.25, 0.1661], ["Ge", 0.75, 0.0, 0.1661], ["Ge", 0.5, 0.75, 0.1661], ["Ge", 0.75, 0.5, 0.1661], ["Ge", 0.125, 0.125, 0.1246], ["Ge", 0.375, 0.375, 0.1246], ["Ge", 0.125, 0.625, 0.1246], ["Ge", 0.375, 0.875, 0.1246], ["Ge", 0.625, 0.125, 0.1246], ["Ge", 0.875, 0.375, 0.1246], ["Ge", 0.625, 0.625, 0.1246], ["Ge", 0.875, 0.875, 0.1246], ["Ge", 0.9938, 0.006, 0.0821], ["Ge", 0.2452, 0.2571, 0.0843], ["Ge", 0.9887, 0.5014, 0.0781], ["Ge", 0.2451, 0.755, 0.0848], ["Ge", 0.4967, 0.0058, 0.0846], ["Ge", 0.7482, 0.2539, 0.0779], ["Ge", 0.5038, 0.5038, 0.0832], ["Ge", 0.7446, 0.7501, 0.0784], ["Ge", 0.1167, 0.3667, 0.0388], ["Ge", 0.382, 0.1431, 0.0464], ["Ge", 0.1235, 0.8803, 0.0443], ["Ge", 0.3773, 0.638, 0.0441], ["Ge", 0.6437, 0.4127, 0.0373], ["Ge", 0.8789, 0.1166, 0.0322], ["Ge", 0.6206, 0.8914, 0.0393], ["Ge", 0.8645, 0.6268, 0.0284], ["Ge", 0.0455, 0.2161, 0.9891], ["Ge", 0.2482, 0.0184, 0.0095], ["Ge", 0.0323, 0.7376, 0.9998], ["Ge", 0.2372, 0.5191, 0.0086], ["Ge", 0.4967, 0.286, 0.0052], ["Ge", 0.7733, 0.9359, 0.9886], ["Ge", 0.4517, 0.8085, 0.0042], ["Ge", 0.7615, 0.4444, 0.9585], ["O", 0.761, 0.0516, 0.9531], ["N", 0.144, 0.2965, 0.7915], ["Si", 0.1856, 0.2797, 0.6323], ["Si", 0.7494, 0.9423, 0.8383], ["O", 0.4796, 0.134, 0.696], ["Si", 0.6169, 0.6516, 0.7182], ["N", 0.6585, 0.5526, 0.6812], ["Si", 0.2186, 0.6747, 0.9389], ["N", 0.4775, 0.8731, 0.9178], ["O", 0.9252, 0.1573, 0.6059], ["N", 0.2098, 0.9773, 0.4977], ["N", 0.9755, 0.4802, 0.4705], ["Si", 0.2362, 0.8295, 0.5077], ["Si", 0.4234, 0.2177, 0.9289], ["N", 0.0554, 0.5571, 0.6795], ["O", 0.9124, 0.2729, 0.8752], ["N", 0.4951, 0.2178, 0.5896], ["O", 0.0662, 0.4339, 0.8692], ["Si", 0.6794, 0.167, 0.7962], ["Si", 0.1517, 0.1296, 0.9229], ["N", 0.5186, 0.1004, 0.9382], ["Si", 0.9593, 0.0863, 0.7142], ["Si", 0.1499, 0.9248, 0.7922], ["Si", 0.3989, 0.9177, 0.6414], ["N", 0.8192, 0.6641, 0.8962], ["N", 0.3415, 0.7774, 0.6422], ["O", 0.2047, 0.4306, 0.4784], ["Si", 0.8304, 0.717, 0.9431], ["O", 0.2614, 0.8555, 0.8126], ["N", 0.9844, 0.955, 0.4646], ["N", 0.5767, 0.5748, 0.4439], ["Si", 0.6279, 0.4066, 0.6752], ["N", 0.7567, 0.5327, 0.5678], ["Si", 0.6177, 0.8578, 0.605], ["N", 0.7795, 0.8016, 0.8266], ["Si", 0.0444, 0.296, 0.7524], ["N", 0.8605, 0.1808, 0.6888], ["Si", 0.9301, 0.9072, 0.68], ["O", 0.1812, 0.8074, 0.9261], ["Si", 0.7693, 0.0221, 0.7513], ["Si", 0.8052, 0.6529, 0.5883], ["O", 0.3128, 0.9723, 0.6771], ["N", 0.3854, 0.9597, 0.4454], ["Si", 0.8081, 0.1807, 0.8685], ["N", 0.0647, 0.2585, 0.937], ["O", 0.0514, 0.8217, 0.7919], ["N", 0.3655, 0.8192, 0.5351], ["O", 0.6863, 0.3419, 0.7127], ["O", 0.6843, 0.6505, 0.7612], ["N", 0.6897, 0.7312, 0.6117], ["Si", 0.0961, 0.6701, 0.7112], ["N", 0.4775, 0.2879, 0.8871], ["Si", 0.3075, 0.9562, 0.7234], ["N", 0.9879, 0.8388, 0.8711], ["Si", 0.4115, 0.6747, 0.541], ["N", 0.5474, 0.1644, 0.7725], ["N", 0.4227, 0.963, 0.75], ["N", 0.804, 0.9187, 0.6551], ["N", 0.6542, 0.9956, 0.7206], ["N", 0.3021, 0.5669, 0.6483], ["O", 0.2814, 0.2322, 0.6644], ["N", 0.3354, 0.2035, 0.8222], ["Si", 0.2521, 0.6819, 0.6148], ["O", 0.641, 0.2241, 0.9866], ["O", 0.3164, 0.1012, 0.9204], ["O", 0.057, 0.6261, 0.755], ["N", 0.9991, 0.0506, 0.539], ["Si", 0.387, 0.3242, 0.8489], ["Si", 0.7456, 0.6605, 0.8047], ["Si", 0.6295, 0.3214, 0.8813], ["Si", 0.6568, 0.1428, 0.9489], ["N", 0.5518, 0.91, 0.648], ["N", 0.8121, 0.6, 0.9754], ["N", 0.0706, 0.0091, 0.9068], ["O", 0.3692, 0.9723, 0.5986], ["Si", 0.3473, 0.4963, 0.6066], ["Si", 0.3998, 0.2518, 0.6914], ["N", 0.0477, 0.3021, 0.654], ["N", 0.1004, 0.8194, 0.5308], ["N", 0.1413, 0.3683, 0.7216], ["Si", 0.0492, 0.8603, 0.9174], ["O", 0.1614, 0.6398, 0.8295], ["N", 0.2865, 0.1937, 0.4612], ["N", 0.3282, 0.3003, 0.5296], ["N", 0.319, 0.6149, 0.5757], ["Si", 0.5242, 0.0588, 0.7345], ["Si", 0.299, 0.728, 0.8268], ["N", 0.895, 0.962, 0.7317], ["N", 0.7246, 0.8254, 0.9494], ["O", 0.0355, 0.1548, 0.7464], ["N", 0.5832, 0.437, 0.5172], ["Si", 0.676, 0.9064, 0.6801], ["O", 0.5464, 0.6523, 0.5549], ["Si", 0.7302, 0.6692, 0.6563], ["Si", 0.0346, 0.4113, 0.691], ["Si", 0.4162, 0.991, 0.9392], ["Si", 0.1826, 0.1841, 0.8255], ["Si", 0.0854, 0.468, 0.5036], ["N", 0.9642, 0.7907, 0.9526], ["N", 0.5839, 0.693, 0.9001], ["Si", 0.4408, 0.7305, 0.9063], ["N", 0.1544, 0.2116, 0.8745], ["O", 0.4048, 0.6001, 0.5006], ["N", 0.7866, 0.1796, 0.7608], ["Si", 0.0475, 0.7032, 0.5563], ["O", 0.4841, 0.4574, 0.5985], ["N", 0.4837, 0.3535, 0.6676], ["N", 0.5783, 0.9107, 0.5635], ["Si", 0.958, 0.1732, 0.6516], ["N", 0.1565, 0.195, 0.5894], ["Si", 0.8832, 0.7351, 0.8566], ["Si", 0.0078, 0.9933, 0.8605], ["N", 0.3585, 0.9303, 0.9813], ["N", 0.0203, 0.0384, 0.6712], ["N", 0.3564, 0.2724, 0.7406], ["Si", 0.5035, 0.5052, 0.4844], ["Si", 0.3249, 0.0558, 0.4819], ["N", 0.2475, 0.3854, 0.6021], ["O", 0.1787, 0.585, 0.9052], ["N", 0.0161, 0.7745, 0.6835], ["N", 0.4256, 0.4053, 0.4556], ["Si", 0.4315, 0.248, 0.783], ["N", 0.1544, 0.0996, 0.9757], ["N", 0.3926, 0.6545, 0.798], ["Si", 0.0292, 0.1295, 0.5752], ["Si", 0.0036, 0.663, 0.6465], ["N", 0.8617, 0.044, 0.8575], ["Si", 0.5311, 0.3294, 0.6177], ["O", 0.0906, 0.3589, 0.5362], ["Si", 0.0599, 0.9579, 0.5081], ["Si", 0.1768, 0.5208, 0.8637], ["Si", 0.8087, 0.2765, 0.7226], ["N", 0.1008, 0.6903, 0.6067], ["N", 0.6724, 0.5727, 0.8338], ["N", 0.2481, 0.6969, 0.7173], ["N", 0.599, 0.1209, 0.4324], ["Si", 0.3477, 0.6292, 0.7491], ["O", 0.6649, 0.9335, 0.8773], ["N", 0.3067, 0.4585, 0.8498], ["O", 0.1832, 0.9553, 0.7465], ["Si", 0.312, 0.3344, 0.4794], ["N", 0.9278, 0.3701, 0.7296], ["O", 0.3484, 0.7259, 0.8702], ["N", 0.6753, 0.4498, 0.9042], ["Si", 0.4386, 0.9428, 0.5555], ["O", 0.363, 0.6694, 0.9413], ["N", 0.1548, 0.6357, 0.9821], ["N", 0.4615, 0.6507, 0.7163], ["N", 0.3947, 0.3084, 0.9656], ["N", 0.6862, 0.7611, 0.6938], ["Si", 0.6839, 0.5876, 0.8812], ["N", 0.4146, 0.07, 0.5247], ["N", 0.1076, 0.0398, 0.8219], ["O", 0.6682, 0.3573, 0.6318], ["Si", 0.2059, 0.3128, 0.5601], ["Si", 0.3541, 0.6727, 0.6789], ["O", 0.0834, 0.5835, 0.532], ["N", 0.4715, 0.3759, 0.8097], ["Si", 0.6247, 0.5299, 0.5509], ["Si", 0.0359, 0.6803, 0.7974], ["N", 0.9135, 0.6352, 0.8189], ["O", 0.9072, 0.7206, 0.5632], ["N", 0.3042, 0.4926, 0.7647], ["Si", 0.0453, 0.3048, 0.8896], ["N", 0.7068, 0.0149, 0.7985], ["Si", 0.3833, 0.4996, 0.807], ["O", 0.7096, 0.2164, 0.9092], ["N", 0.8642, 0.6308, 0.6353], ["Si", 0.2437, 0.3616, 0.7545], ["Si", 0.4289, 0.2011, 0.5483], ["N", 0.2335, 0.7458, 0.4666], ["Si", 0.6267, 0.8387, 0.9109], ["N", 0.695, 0.2406, 0.8407]]}, "structure_after_r2scan": {"lattice_angstrom": [[11.361, 0.0, 0.0], [0.0, 11.361, 0.0], [0.0, 0.0, 34.204]], "sites_fractional": [["Ge", 0.0341, 0.023, 0.4225], ["Ge", 0.2077, 0.1796, 0.4147], ["Ge", 0.9865, 0.496, 0.4227], ["Ge", 0.2963, 0.8209, 0.4281], ["Ge", 0.5051, 0.0072, 0.413], ["Ge", 0.7077, 0.207, 0.4091], ["Ge", 0.4834, 0.4872, 0.4135], ["Ge", 0.6921, 0.6862, 0.4494], ["Ge", 0.1267, 0.3651, 0.3798], ["Ge", 0.3681, 0.121, 0.3683], ["Ge", 0.1331, 0.8759, 0.3764], ["Ge", 0.3686, 0.6391, 0.3768], ["Ge", 0.6198, 0.3743, 0.3717], ["Ge", 0.8824, 0.111, 0.3758], ["Ge", 0.6338, 0.8512, 0.3791], ["Ge", 0.8522, 0.6366, 0.3812], ["Ge", 0.9984, 0.2499, 0.3342], ["Ge", 0.2461, 0.9934, 0.3297], ["Ge", 0.9975, 0.745, 0.3363], ["Ge", 0.246, 0.5013, 0.3356], ["Ge", 0.4971, 0.2482, 0.3308], ["Ge", 0.7447, 0.9903, 0.335], ["Ge", 0.5009, 0.7503, 0.3331], ["Ge", 0.753, 0.5029, 0.3336], ["Ge", 0.125, 0.125, 0.2906], ["Ge", 0.375, 0.375, 0.2906], ["Ge", 0.125, 0.625, 0.2906], ["Ge", 0.375, 0.875, 0.2906], ["Ge", 0.625, 0.125, 0.2906], ["Ge", 0.875, 0.375, 0.2906], ["Ge", 0.625, 0.625, 0.2906], ["Ge", 0.875, 0.875, 0.2906], ["Ge", 0.0, 0.0, 0.2491], ["Ge", 0.25, 0.25, 0.2491], ["Ge", 0.0, 0.5, 0.2491], ["Ge", 0.25, 0.75, 0.2491], ["Ge", 0.5, 0.0, 0.2491], ["Ge", 0.75, 0.25, 0.2491], ["Ge", 0.5, 0.5, 0.2491], ["Ge", 0.75, 0.75, 0.2491], ["Ge", 0.125, 0.375, 0.2076], ["Ge", 0.375, 0.125, 0.2076], ["Ge", 0.125, 0.875, 0.2076], ["Ge", 0.375, 0.625, 0.2076], ["Ge", 0.625, 0.375, 0.2076], ["Ge", 0.875, 0.125, 0.2076], ["Ge", 0.625, 0.875, 0.2076], ["Ge", 0.875, 0.625, 0.2076], ["Ge", 0.0, 0.25, 0.1661], ["Ge", 0.25, 0.0, 0.1661], ["Ge", 0.0, 0.75, 0.1661], ["Ge", 0.25, 0.5, 0.1661], ["Ge", 0.5, 0.25, 0.1661], ["Ge", 0.75, 0.0, 0.1661], ["Ge", 0.5, 0.75, 0.1661], ["Ge", 0.75, 0.5, 0.1661], ["Ge", 0.125, 0.125, 0.1246], ["Ge", 0.375, 0.375, 0.1246], ["Ge", 0.125, 0.625, 0.1246], ["Ge", 0.375, 0.875, 0.1246], ["Ge", 0.625, 0.125, 0.1246], ["Ge", 0.875, 0.375, 0.1246], ["Ge", 0.625, 0.625, 0.1246], ["Ge", 0.875, 0.875, 0.1246], ["Ge", 0.9989, 0.0026, 0.0826], ["Ge", 0.2494, 0.2542, 0.0844], ["Ge", 0.9914, 0.4993, 0.0784], ["Ge", 0.2483, 0.7516, 0.0848], ["Ge", 0.4972, 0.0047, 0.0841], ["Ge", 0.7479, 0.2523, 0.0779], ["Ge", 0.5077, 0.5002, 0.0839], ["Ge", 0.7472, 0.7472, 0.0784], ["Ge", 0.1212, 0.3658, 0.0395], ["Ge", 0.3912, 0.1478, 0.0453], ["Ge", 0.1343, 0.8834, 0.0443], ["Ge", 0.3882, 0.6391, 0.0445], ["Ge", 0.6535, 0.4182, 0.0386], ["Ge", 0.8877, 0.1162, 0.0329], ["Ge", 0.6242, 0.8882, 0.0399], ["Ge", 0.8728, 0.6264, 0.0291], ["Ge", 0.0508, 0.2177, 0.9887], ["Ge", 0.2559, 0.0243, 0.0098], ["Ge", 0.0392, 0.7415, 0.0011], ["Ge", 0.2365, 0.5276, 0.0132], ["Ge", 0.5093, 0.2922, 0.0051], ["Ge", 0.7756, 0.9428, 0.9897], ["Ge", 0.4562, 0.8118, 0.0026], ["Ge", 0.7794, 0.4431, 0.9573], ["O", 0.7712, 0.0538, 0.9528], ["N", 0.1522, 0.2966, 0.7922], ["Si", 0.1926, 0.2772, 0.633], ["Si", 0.7576, 0.9422, 0.8393], ["O", 0.4868, 0.1344, 0.6966], ["Si", 0.6242, 0.6505, 0.7191], ["N", 0.6643, 0.551, 0.6818], ["Si", 0.2269, 0.6771, 0.9403], ["N", 0.4885, 0.8733, 0.9203], ["O", 0.9321, 0.1485, 0.6078], ["N", 0.2094, 0.9768, 0.4972], ["N", 0.9774, 0.4835, 0.4721], ["Si", 0.2334, 0.8299, 0.5084], ["Si", 0.4349, 0.2206, 0.9291], ["N", 0.0614, 0.5554, 0.68], ["O", 0.923, 0.2749, 0.8737], ["N", 0.4981, 0.2167, 0.5901], ["O", 0.0761, 0.4371, 0.8701], ["Si", 0.6868, 0.1667, 0.7966], ["Si", 0.1595, 0.1328, 0.9233], ["N", 0.53, 0.1026, 0.9379], ["Si", 0.9664, 0.0849, 0.716], ["Si", 0.159, 0.9255, 0.7932], ["Si", 0.4028, 0.9169, 0.6418], ["N", 0.8275, 0.6678, 0.8975], ["N", 0.3465, 0.7765, 0.6429], ["O", 0.2057, 0.4278, 0.4779], ["Si", 0.8396, 0.7188, 0.9446], ["O", 0.2714, 0.8574, 0.8134], ["N", 0.9853, 0.9513, 0.4643], ["N", 0.5812, 0.5721, 0.4481], ["Si", 0.6342, 0.4049, 0.676], ["N", 0.7425, 0.5261, 0.5725], ["Si", 0.6175, 0.8541, 0.6044], ["N", 0.7885, 0.8021, 0.8273], ["Si", 0.0528, 0.2957, 0.7532], ["N", 0.8686, 0.1789, 0.6898], ["Si", 0.9382, 0.9048, 0.6825], ["O", 0.1892, 0.8098, 0.9279], ["Si", 0.7758, 0.0203, 0.7523], ["Si", 0.8064, 0.6454, 0.5888], ["O", 0.3188, 0.9728, 0.6777], ["N", 0.3868, 0.9594, 0.446], ["Si", 0.8185, 0.1825, 0.868], ["N", 0.0698, 0.261, 0.9371], ["O", 0.0617, 0.8212, 0.793], ["N", 0.3633, 0.8187, 0.5351], ["O", 0.6936, 0.3398, 0.713], ["O", 0.6941, 0.6489, 0.7618], ["N", 0.6959, 0.7318, 0.6121], ["Si", 0.1027, 0.6677, 0.7122], ["N", 0.489, 0.2899, 0.8871], ["Si", 0.3151, 0.9583, 0.7242], ["N", 0.9967, 0.8403, 0.8724], ["Si", 0.4087, 0.675, 0.5417], ["N", 0.5553, 0.1649, 0.7729], ["N", 0.4307, 0.9631, 0.7505], ["N", 0.8121, 0.9156, 0.6565], ["N", 0.6618, 0.9953, 0.7207], ["N", 0.3103, 0.5653, 0.6492], ["O", 0.2881, 0.2292, 0.6649], ["N", 0.3447, 0.2056, 0.8227], ["Si", 0.2557, 0.6806, 0.616], ["O", 0.652, 0.2276, 0.986], ["O", 0.3268, 0.1044, 0.9215], ["O", 0.0654, 0.625, 0.7561], ["N", 0.0003, 0.0604, 0.537], ["Si", 0.3967, 0.3259, 0.8494], ["Si", 0.7552, 0.6606, 0.8056], ["Si", 0.64, 0.3241, 0.8809], ["Si", 0.6679, 0.1461, 0.9485], ["N", 0.5575, 0.9101, 0.6475], ["N", 0.8241, 0.5986, 0.9759], ["N", 0.0806, 0.0107, 0.9072], ["O", 0.3719, 0.971, 0.5989], ["Si", 0.3538, 0.4957, 0.6075], ["Si", 0.4057, 0.2511, 0.6922], ["N", 0.0549, 0.2996, 0.6547], ["N", 0.0978, 0.8222, 0.5317], ["N", 0.1491, 0.3686, 0.7223], ["Si", 0.058, 0.8634, 0.9185], ["O", 0.1716, 0.6418, 0.8307], ["N", 0.2887, 0.1923, 0.4617], ["N", 0.3307, 0.2992, 0.5299], ["N", 0.3208, 0.6124, 0.5767], ["Si", 0.5319, 0.0592, 0.7351], ["Si", 0.3104, 0.7308, 0.8277], ["N", 0.9023, 0.9602, 0.7331], ["N", 0.733, 0.826, 0.9522], ["O", 0.0438, 0.1543, 0.7474], ["N", 0.5717, 0.4327, 0.5223], ["Si", 0.6809, 0.9053, 0.6805], ["O", 0.5425, 0.6524, 0.5565], ["Si", 0.7352, 0.6679, 0.6569], ["Si", 0.0421, 0.4092, 0.6917], ["Si", 0.4268, 0.995, 0.9399], ["Si", 0.1926, 0.1852, 0.8263], ["Si", 0.0909, 0.4696, 0.5043], ["N", 0.9722, 0.7947, 0.9539], ["N", 0.5934, 0.6937, 0.9015], ["Si", 0.4505, 0.7317, 0.9076], ["N", 0.1642, 0.2142, 0.8753], ["O", 0.4026, 0.6004, 0.5011], ["N", 0.7936, 0.1781, 0.7613], ["Si", 0.0504, 0.7018, 0.557], ["O", 0.497, 0.4595, 0.5985], ["N", 0.4892, 0.3529, 0.6677], ["N", 0.5781, 0.9057, 0.5627], ["Si", 0.967, 0.1695, 0.6531], ["N", 0.1599, 0.1952, 0.5895], ["Si", 0.8926, 0.7368, 0.8576], ["Si", 0.0168, 0.9944, 0.8611], ["N", 0.3674, 0.9362, 0.9818], ["N", 0.0266, 0.035, 0.6729], ["N", 0.3639, 0.2729, 0.7412], ["Si", 0.5021, 0.5024, 0.4875], ["Si", 0.326, 0.055, 0.4829], ["N", 0.2579, 0.3819, 0.6029], ["O", 0.1873, 0.5886, 0.9063], ["N", 0.021, 0.7716, 0.6847], ["N", 0.4279, 0.4046, 0.4566], ["Si", 0.4404, 0.249, 0.7835], ["N", 0.1616, 0.1043, 0.9758], ["N", 0.4018, 0.6561, 0.7988], ["Si", 0.0328, 0.1282, 0.5756], ["Si", 0.0078, 0.6614, 0.6474], ["N", 0.8704, 0.045, 0.8578], ["Si", 0.5384, 0.3243, 0.619], ["O", 0.0957, 0.3631, 0.5375], ["Si", 0.06, 0.9602, 0.5087], ["Si", 0.1874, 0.5234, 0.8649], ["Si", 0.8162, 0.2751, 0.7234], ["N", 0.1037, 0.69, 0.6072], ["N", 0.6826, 0.5733, 0.8351], ["N", 0.2546, 0.6945, 0.718], ["N", 0.5947, 0.1267, 0.4292], ["Si", 0.3548, 0.6293, 0.7499], ["O", 0.6766, 0.9328, 0.8792], ["N", 0.3168, 0.461, 0.8509], ["O", 0.191, 0.955, 0.7473], ["Si", 0.3138, 0.3328, 0.48], ["N", 0.9357, 0.368, 0.7301], ["O", 0.3589, 0.7293, 0.8713], ["N", 0.6888, 0.4506, 0.905], ["Si", 0.4385, 0.9411, 0.5559], ["O", 0.3714, 0.671, 0.9425], ["N", 0.1621, 0.639, 0.9833], ["N", 0.4687, 0.6513, 0.7171], ["N", 0.4084, 0.313, 0.9653], ["N", 0.6911, 0.76, 0.6941], ["Si", 0.6942, 0.5896, 0.8825], ["N", 0.4159, 0.0692, 0.5253], ["N", 0.1172, 0.0406, 0.8229], ["O", 0.6747, 0.352, 0.6329], ["Si", 0.2103, 0.3132, 0.5609], ["Si", 0.3605, 0.6721, 0.6798], ["O", 0.0953, 0.5876, 0.5313], ["N", 0.4802, 0.3779, 0.8099], ["Si", 0.6051, 0.5209, 0.5591], ["Si", 0.0453, 0.6801, 0.7985], ["N", 0.9225, 0.6364, 0.82], ["O", 0.9078, 0.7048, 0.5615], ["N", 0.3116, 0.4935, 0.7659], ["Si", 0.0542, 0.3073, 0.8897], ["N", 0.7137, 0.0146, 0.7996], ["Si", 0.3923, 0.5015, 0.8078], ["O", 0.7213, 0.2188, 0.9091], ["N", 0.8687, 0.6292, 0.6357], ["Si", 0.2512, 0.3624, 0.7553], ["Si", 0.4318, 0.2006, 0.5489], ["N", 0.2297, 0.7459, 0.4664], ["Si", 0.6377, 0.8388, 0.9127], ["N", 0.7044, 0.2421, 0.8408]]}, "definitions": "The barrier for holes is the channel's valence edge less the insulator's, and that for electrons is the insulator's conduction edge less the channel's. By our own rule, the glass's valence edge passes over one filled level for every 20 anions, which in oxides usually puts it 0.2 to 0.7 eV under the highest, and with nitrogen can put it further. Its conduction edge passes over up to as many empty levels that are spread over fewer than ten atoms.", "notes_on_the_results": {"why_null": "Most of this design's stacks have no gap, so charge can cross their interfaces and pin the line-up. The mean barriers are left null, as are those of each stack with no gap."}, "run_times": ["r²SCAN and HSE06 on the channel's crystal in our DFT code (8 atoms): 44 s on 16 vCPUs (Intel Xeon).", "melt, quench and vibrations of the glass with PET-MAD, 6 runs (129 atoms): 2,822 to 3,154 s each on 4 vCPUs (AMD EPYC).", "r²SCAN relaxation of the glass in our DFT code, 5 runs (129 atoms): 83 to 142 s each on 16 vCPUs (AMD EPYC, Intel Xeon).", "levels of the glass in our DFT code, once with HSE06 and twice with dielectric-dependent PBE0, 5 runs (129 atoms): 141 to 441 s each on 16 vCPUs (AMD EPYC, Intel Xeon).", "r²SCAN relaxation of the glass in our DFT code, with no result: 363 s on 16 vCPUs (Intel Xeon).", "melt and quench of the insulator on the channel with PET-MAD, 10 runs (261 atoms): 1,323 to 1,493 s each on 16 vCPUs (AMD EPYC).", "r²SCAN relaxation of the stack in our DFT code, 10 runs (261 atoms): 230 to 842 s each on 16 vCPUs (AMD EPYC, Intel Xeon)."]}